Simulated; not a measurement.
{"series": "The residual resistivity of RhSi (MnP type) with defects, about 12 for each 100 of all the crystal's sites", "what_changes": "the defect", "about": "These values are gathered from the members' own records, and the series may have further members that aren't given here. A pair of members is compared in the methods that have both. The methods disagree on it if two put it in opposite orders, each by more than any stated margin, and it's otherwise too close to tell if one is within that margin. Signs are counted likewise. A percentage is null where the mean size is within the margin. Agreement between methods doesn't show that they're right.", "quantities": [{"quantity": "the residual resistivity, in µΩ·cm", "methods_and_checks": [{"for": ["O between the sites"], "about": "The Kubo–Greenwood formula on plane-wave DFT in VASP, with our own extrapolation from an added scattering rate η to none, in three random supercells of about 200 sites, with their atoms at rest after relaxations by a learned potential and then PBEsol. That potential alone chose the place between the sites. The cells' scatter leaves a value unsure by several per cent or more, in all the methods alike, so close members' order is unsure. We didn't calculate whether a crystal would hold so much disorder. We compared about 680 of our results with about 3 defects for each 100 sites, in PBEsol, with the dilute limit by another method and program, which they needn't match exactly. In hosts with ample carriers, about 530 defects with no spin gave a median of 0.99 times that limit, with four fifths between 0.78 and 1.22 times, and all between 0.3 and 2.5. Another 70 weak scatterers, whose limit is under 5 µΩ·cm, gave 0.8 to 2.3 times, and 34 that were run with spin 0.2 to 1.9. In semimetals and other hosts with few carriers, 46 gave 0.1 to 3.3 times. That leaves out the cases that we call unresolved and ten whose guests lay in another place, and no larger amount was compared. The functionals share these errors, so their spread is no bound on them. This method narrowly passed its lab check on crystals. r²SCAN (or PBEsol, for three with moments) was off by a factor of 1.32 on average, where our limit for passing is 1.35, against the measured residual resistivities of 21 crystals with 2 to 26% of vacancies or solutes. It gave 0.6 to 1.3 times the measured value, but 3.5 times for one nitride whose perfect crystal is unstable. It put in the right order all ten pairs that differ only in amount, and whose measured values differ by over 20%. None had interstitials or exchanged atoms, and none was of NiAl, TiN, Ru, Mo, Rh or Ir."}, {"for": ["Rh on sites of Si", "Si on sites of Rh", "vacancies on sites of Rh", "vacancies on sites of Si"], "about": "The Kubo–Greenwood formula on plane-wave DFT in VASP, with our own extrapolation from an added scattering rate η to none, in three random supercells of about 200 sites, with their atoms at rest after relaxations by a learned potential and then PBEsol. The cells' scatter leaves a value unsure by several per cent or more, in all the methods alike, so close members' order is unsure. We didn't calculate whether a crystal would hold so much disorder. We compared about 680 of our results with about 3 defects for each 100 sites, in PBEsol, with the dilute limit by another method and program, which they needn't match exactly. In hosts with ample carriers, about 530 defects with no spin gave a median of 0.99 times that limit, with four fifths between 0.78 and 1.22 times, and all between 0.3 and 2.5. Another 70 weak scatterers, whose limit is under 5 µΩ·cm, gave 0.8 to 2.3 times, and 34 that were run with spin 0.2 to 1.9. In semimetals and other hosts with few carriers, 46 gave 0.1 to 3.3 times. That leaves out the cases that we call unresolved and ten whose guests lay in another place, and no larger amount was compared. The functionals share these errors, so their spread is no bound on them. This method narrowly passed its lab check on crystals. r²SCAN (or PBEsol, for three with moments) was off by a factor of 1.32 on average, where our limit for passing is 1.35, against the measured residual resistivities of 21 crystals with 2 to 26% of vacancies or solutes. It gave 0.6 to 1.3 times the measured value, but 3.5 times for one nitride whose perfect crystal is unstable. It put in the right order all ten pairs that differ only in amount, and whose measured values differ by over 20%. None had interstitials or exchanged atoms, and none was of NiAl, TiN, Ru, Mo, Rh or Ir."}], "members": [{"member": "O between the sites", "note": "Above about 300 µΩ·cm, localisation and the functionals' too small gaps matter, so the true value may be far higher. The perfect crystal should give zero, but gives 33 µΩ·cm in PBEsol and 33 µΩ·cm in LDA, as the fit can take low transitions between a crystal's own bands for scattering. But these cells' spectrum in PBEsol is flat on average up to 0.3 eV, and each method's value is within 10% of what its lowest 0.05 eV gives with no fit, so the fit probably doesn't err so here. The perfect crystal has few or slow carriers, which so few k-points sample poorly, so with few or weak defects the value may be off severalfold. A cell changed its shape by 4%, which a film's surroundings might not allow.", "r²SCAN": 320.0, "PBEsol": 303.0, "LDA": 300.0}, {"member": "Rh on sites of Si", "note": "The perfect crystal should give zero, but gives 27 µΩ·cm in r²SCAN, 32 µΩ·cm in PBEsol and 32 µΩ·cm in LDA, as the fit can take low transitions between a crystal's own bands for scattering. But these cells' spectrum in PBEsol is flat on average up to 0.3 eV, and each method's value is within 10% of what its lowest 0.05 eV gives with no fit, so the fit probably doesn't err so here. The perfect crystal has few or slow carriers, which so few k-points sample poorly, so with few or weak defects the value may be off severalfold. In the relaxation up to 37% of a cell's atoms on sites moved by over 0.6 Å, so the lattice has partly rebuilt itself, and the name says only how it began. A cell changed its shape by 10%, which a film's surroundings might not allow. A relaxation stopped early, with forces of up to 0.42 eV/Å and pressures of up to 0.9 GPa.", "r²SCAN": 181.0, "PBEsol": 178.0, "LDA": 177.0}, {"member": "Si on sites of Rh", "note": "The perfect crystal should give zero, but gives 27 µΩ·cm in r²SCAN, 32 µΩ·cm in PBEsol and 32 µΩ·cm in LDA, as the fit can take low transitions between a crystal's own bands for scattering. But these cells' spectrum in PBEsol is flat on average up to 0.3 eV, and each method's value is within 10% of what its lowest 0.05 eV gives with no fit, so the fit probably doesn't err so here. The perfect crystal has few or slow carriers, which so few k-points sample poorly, so with few or weak defects the value may be off severalfold. A cell changed its shape by 13%, which a film's surroundings might not allow. So it may no longer have the named structure.", "r²SCAN": 286.0, "PBEsol": 269.0, "LDA": 268.0}, {"member": "vacancies on sites of Rh", "note": "Above about 300 µΩ·cm, localisation and the functionals' too small gaps matter, so the true value may be far higher. The perfect crystal should give zero, but gives 32 µΩ·cm in PBEsol and 32 µΩ·cm in LDA, as the fit can take low transitions between a crystal's own bands for scattering. But these cells' spectrum in PBEsol is flat on average up to 0.3 eV, and each method's value is within 10% of what its lowest 0.05 eV gives with no fit, so the fit probably doesn't err so here. The perfect crystal has few or slow carriers, which so few k-points sample poorly, so with few or weak defects the value may be off severalfold.", "r²SCAN": 357.0, "PBEsol": 320.0, "LDA": 316.0}, {"member": "vacancies on sites of Si", "note": "In the relaxation up to 38% of a cell's atoms on sites moved by over 0.6 Å, so the lattice has partly rebuilt itself, and the name says only how it began. A cell changed its shape by 11%, which a film's surroundings might not allow. A relaxation stopped early, with forces of up to 0.35 eV/Å and pressures of up to 0.2 GPa.", "r²SCAN": 173.0, "PBEsol": 172.0, "LDA": 170.0}], "agreement": {"margin": 2.0, "all methods": {"on_each_member's_sign": {"agree": 5, "disagree": 0}, "on_each_pair's_order": {"agree": 10, "disagree": 0}}, "PBEsol against r²SCAN": {"on_each_member's_sign": {"agree": 5, "disagree": 0}, "on_each_pair's_order": {"agree": 10, "disagree": 0}, "mean_difference": -15.0, "mean_absolute_difference_as_percent_of_the_mean_size": 5.7, "mean_absolute_difference_in_changes_between_members_as_percent_of_their_mean_size": 17.0}, "LDA against r²SCAN": {"on_each_member's_sign": {"agree": 5, "disagree": 0}, "on_each_pair's_order": {"agree": 10, "disagree": 0}, "mean_difference": -17.2, "mean_absolute_difference_as_percent_of_the_mean_size": 6.5, "mean_absolute_difference_in_changes_between_members_as_percent_of_their_mean_size": 18.1}}}]}